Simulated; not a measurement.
{"formula": "Bi2CuO4", "space_group": "P4/ncc", "property": "barrier to an ion's migration", "of": {"ion": "O", "charge": -2, "mechanism": "vacancy", "path": "the easiest"}, "method": {"name": "r²SCAN in a supercell, on paths from nudged elastic bands in the learned potential PET-OMat", "program": "The DFT code, with UPET 0.3.1 and ASE 3.30 for the paths", "known_error": "For doubly charged ions in magnets we have compared only two barriers with measurements, and r²SCAN+U was within the measured range for Co in CoO, and 0.4 eV above it for Ni in NiO, where half of that came from a saddle that ended in a higher electronic state."}, "notes": ["The barrier is the least energy, above the lowest form of one isolated vacancy, at which the hops that were found join into an endless path. The energy to make the vacancy, its binding to other defects, and zero-point motion are left out.", "The supercell has 56 atoms and repeats every 10.3 Å, with the crystal's lattice held. The vacancy is made by removing O²⁻, against a uniform background charge, so no polaron goes with it.", "The potential's own figures come from structures that the learned potential PET-OMat relaxed and DFT didn't. The potential was trained on PBE, and has no notion of charge.", "The limiting hop is that of DFT's path, and needn't be the one that sets the potential's own barrier.", "The search follows a limited number of forms and hops, and can miss a lower path.", "Fixed settings of the search for hops, unless a run says otherwise: BFGS relaxes the defect's forms to 0.015 eV/Å or for 150 steps, whichever comes first. Each hop is first relaxed halfway along, in up to 5 of the roomiest ways past the atoms in between. Only hops that may bear on a barrier, and a few more, get a band, by one of those ways. Another way gets one only if its middle lies below that band's top, so a lower way can be missed. A band starts with 5 to 9 images between its ends, and has springs of 1 eV/Å² and the improved tangent. FIRE moves it to 0.3 eV/Å or for 25 steps, and then, with its top image climbing and looser limits for the others, to 0.04 eV/Å or for 80 steps. A band that passes a resting place is split there. A top image that hasn't settled is then moved on its own, by BFGS. A hop is given up if its ends relax to other places, if over 0.12 eV/Å is left on its top image, or if an atom jumps over 2.2 Å between images. In a larger cell BFGS relaxes each form and saddle to 0.01 eV/Å or for 110 steps, with a saddle kept from moving along its unstable mode, or along its band if none is found. It counts as lost there if its fastest atom's distance to one of its 4 nearest neighbours changes by over 0.3 Å. Any band still running 120 minutes into the search is stopped, and so is any relaxation at 180 minutes.", "Fixed settings of the denser bands in PET-OMat: up to 12 hops that still have no saddle, and may decide the easiest path or the barrier that was asked for, get such bands from two starts, and keep the lower. Those have 7 to 35 images between their ends, whatever number the run has set, and springs of 5 eV/Å². FIRE moves them whole for up to 250 steps, and only then do their top images climb, by BFGS. They are given up 220 minutes into the search, and in this potential the search's other two limits on time are 180 minutes longer than usual.", "Fixed settings of DFT's correction of a hop: it takes up to 10 quasi-Newton steps, which start from the potential's force constants and move no atom over 0.2 Å. They end once the next is predicted to change the energy by under 0.02 eV, or 0.06 after the last that is allowed, and that change is added. A saddle whose first forces reach 0.15 eV/Å (rms) is also tested by a step off it, if any step is left.", "The values leave out spin–orbit coupling.", "The remaining notes are on the crystal's structure and ground state.", "r²SCAN can choose the wrong magnetic order, or give one to a crystal that really has none."], "caution": "Some of these results are doubtful; see the notes after them.", "values": {"barrier_eV": 0.68, "path_crosses_the_crystal": "in all three directions", "hops_calculated_in_DFT": [{"between": "two O sites", "length_Å": 2.73, "direction": "in the ab plane", "saddle_above_the_lowest_form_eV": 0.6}, {"between": "two O sites", "length_Å": 2.79, "saddle_above_the_lowest_form_eV": 0.68}, {"between": "two O sites", "length_Å": 2.98, "saddle_above_the_lowest_form_eV": 0.96}], "neighbours_of_the_moving_ion": {"at_the_limiting_saddle": "2 Bi at 2.08 Å and 2 Cu at 3.00 Å", "nearest_other_atom_there": "O at 2.85 Å", "nearest_Bi_there_had_they_not_moved": "1.76 Å", "nearest_Bi_when_it_is_on_its_lattice_site": "2 at 2.15 to 2.33 Å"}, "by_the_learned_potential_alone": {"barrier_without_size_correction_eV": 0.6, "energies_along_the_limiting_hop_without_size_correction_eV": [0.01, 0.19, 0.67, 0.89, 0.64, 0.17, 0.0], "limiting_hop_bows_by_Å": 0.0}}, "structure": {"origin_choice": 2, "cell": {"a": 8.497, "c": 5.849}, "sites": [["Bi", "8f", 0.0815, 0.9185, 0.25], ["Cu", "4c", 0.25, 0.25, 0.0772], ["O", "16g", 0.0488, 0.1439, 0.0895]], "relaxed_in": "r²SCAN", "starting_structure": "a measured one from the Crystallography Open Database"}, "ground_state": {"method": "r²SCAN", "program": "dft", "energy_above_hull_meV_per_atom": 0, "magnetic_order": "antiferromagnetic"}, "notes_on_the_results": {"notes": ["The barrier isn't corrected for the strain between the defect and its periodic copies, which is often worth 0.1 eV. The potential's correction, from a cell of 224 atoms (16.8 Å), wasn't applied, since the potential misses r²SCAN's energy for a form or saddle here by over 0.2 eV. The potential's own barrier is about the same in both cells, at 0.60 and 0.55 eV. By a sum over point charges, the charge's interaction with its copies makes the barrier too high by about 0.6 eV divided by the static permittivity, which wasn't calculated.", "The supercell's net moment is 0.0 μB with the vacancy at rest, and 0.0 at the saddle. Each was started from one pattern of spins, and other states of the spins or orbitals, which weren't searched, could shift the barrier.", "On the potential's vacancy and saddle, r²SCAN found forces of 0.36 eV/Å (rms). Relaxing them in r²SCAN moved atoms by up to 0.33 Å. That took 6 steps for the vacancy and 5 steps for the saddle.", "Of 7 candidate hops, the potential has a finished band for 6. With no correction for the cell's size, it has the limiting hop's top at 0.89 eV. The lowest hops that this calculation left to the potential are one of 3.14 Å, with its top at 1.08 eV; one of 3.95 Å along ⟨211⟩, at 1.50 eV; one of 3.44 Å in the ac plane, at 1.56 eV. Those with no finished band include one of 3.87 Å along ⟨210⟩, whose roughly relaxed middle lies at 3.10 eV.", "Joining hops into one network in all three directions takes 0.68 eV, by a calculation that rests partly on structures which only the potential relaxed.", "To the potential this lattice is squeezed, with a mean pressure of 1.3 GPa, which can shift its own values. PET-OMat takes no spins as input, and learned mostly from parallel ones.", "In the supercell the potential has 0.60 eV for the saddle that limits its own easiest path, and on the same structures, with no atom moved, a second potential, MACE-MPA-0, has 0.51 eV.", "The remaining notes are on the crystal's structure and ground state.", "Without a U, the gap in r²SCAN of a compound with moments on an open d shell can be several times too narrow."]}, "run_times": {"this_property": ["The learned potential PET-OMat, relaxations and nudged elastic bands for a vacancy's hops, then single points of the smaller cell in MACE-MPA-0 (55 atoms, at least 6 paths, minima and saddles relaxed again with 223 atoms): 4.7 min on 16 vCPUs (AMD EPYC).", "The learned potential PET-OMat, finite-difference Hessian to precondition DFT's steps, 4 runs (55 atoms): 30 to 40 s each on 4 vCPUs (AMD EPYC), summing to 2.5 min.", "r²SCAN single point, 29 runs (55 atoms, 1 k-point, spin-polarised, charged cell): 13 s to 2.7 min each on 4 vCPUs, summing to 34 min.", "Together these used 3.7 vCPU-hours."]}}